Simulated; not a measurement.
{"formula": "Sc2Au2Zn15", "space_group": "R-3m", "property": "electric field gradients and quadrupole couplings", "method": {"name": "r²SCAN", "program": "dft", "known_error": "These runs use's own PAW data, which differ from the ground state's."}, "notes": ["The gradients are for atoms at rest. Vzz is the tensor's principal value of largest size. A coupling is the size of eQVzz/h, for the isotope's tabulated quadrupole moment Q (Stone, IAEA, INDC(NDS)-0833, 2021). A site's number counts its element's sites in the structure's order.", "Spin–orbit coupling is left out, which can move the gradients at and beside Au. In our tests it moved some heavy elements' by next to nothing, and Bi's in Bi₂Se₃ by over half."], "caution": "Some of these results are doubtful; see the notes after them.", "structure": {"cell": {"a": 8.827, "c": 12.904}, "sites": [["Sc", "6c", 0, 0, 0.3404], ["Au", "6c", 0, 0, 0.1126], ["Zn", "9d", 0.5, 0, 0.5], ["Zn", "18f", 0.3018, 0, 0], ["Zn", "18h", 0.1599, 0.8401, 0.486]], "relaxed_in": "r²SCAN", "starting_structure": "a calculated one from the Alexandria database"}, "values": {"sites": {"Sc": {"Vzz_1e21_V_per_m2": -0.63, "asymmetry": 0.0, "isotope": "45Sc", "quadrupole_coupling_size_MHz": 3.38, "highest_NQR_line_MHz": 0.723}, "Au": {"Vzz_1e21_V_per_m2": 2.76, "asymmetry": 0.0, "Vzz_axis": "along c (along its bonds to Au and Sc)", "isotope": "197Au", "quadrupole_coupling_size_MHz": 36.5, "highest_NQR_line_MHz": 18.3}, "Zn1": {"Vzz_1e21_V_per_m2": -1.87, "asymmetry": 0.65, "isotope": "67Zn", "quadrupole_coupling_size_MHz": 5.51, "highest_NQR_line_MHz": 1.55}, "Zn2": {"Vzz_1e21_V_per_m2": 2.99, "asymmetry": 0.74, "isotope": "67Zn", "quadrupole_coupling_size_MHz": 8.83, "highest_NQR_line_MHz": 2.44}, "Zn3": {"Vzz_1e21_V_per_m2": -1.67, "asymmetry": 0.8, "isotope": "67Zn", "quadrupole_coupling_size_MHz": 4.93, "highest_NQR_line_MHz": 1.35}}}, "ground_state": {"method": "r²SCAN", "program": "dft", "energy_above_hull_meV_per_atom": 11, "magnetic_order": "none"}, "notes_on_the_results": {"notes": ["At Au, a coarser mesh of k-points changes the gradient by 8%.", "By Löwdin's projections in the DFT code, Au's d orbitals hold 9.76 electrons, and dxy + dx²−y² − (dxz + dyz)/2 − dz² is 0.00, with z along the axis of Vzz. These counts move charge from anions to cations, so they compare only between sites with like neighbours, and to about 0.03 electron. A positive imbalance makes Vzz more positive, but uneven p orbitals, which aren't counted, often outweigh it.", "The gradient at Au is less sure than the known error says. Those of linear gold(I) were 11 to 38% too small, and those of square-planar gold(III) up to 1.9 mm/s off, most of all where the measured one is near zero.", "At Sc, Zn1, Zn2 and Zn3, a coarser mesh of k-points may change the gradient by up to a quarter, or by 0.04 × 10²¹ V/m² where it is small.", "Where the asymmetry is near 1, Vzz's sign and axis say little."]}, "run_times": {"this_property": ["r²SCAN single point with electric field gradients (19 atoms, 704 k-points): 88 s on 4 vCPUs (Intel Xeon).", "r²SCAN single point with electric field gradients on a coarser k-mesh as a check (19 atoms, 400 k-points): 86 s on 4 vCPUs (Intel Xeon).", "r²SCAN single point (19 atoms, 400 k-points): 30 s on 16 vCPUs (Intel Xeon).", "Together these used 20 vCPU-minutes."]}}